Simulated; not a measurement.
{"formula": "C8H14O6", "space_group": "P2_1", "property": "band gap", "method": {"name": "HSE06, without phonons or spin–orbit coupling, but for the values that name the coupling", "program": "dft", "known_error": "In our tests on crystals of molecules or rare-gas atoms, HSE06's gap was 2 to 4.6 eV narrower than our G₀W₀'s and 3.8 narrower than one measured band gap, though 0.3 above one edge of absorption."}, "notes": ["HSE06's band edges were sought on its k-mesh, at points where the ground state's bands lie at or near their edges, and where its own levels pointed to a narrower gap. So a place that symmetry doesn't fix is usually taken from those bands, and is only rough.", "Coordinates of k are in the reciprocal axes of the conventional cell."], "structure": {"cell": {"a": 4.77, "b": 6.694, "c": 13.548, "beta": 94.65}, "sites": [["C", "2a", 0.0388, 0, 0.293], ["C", "2a", 0.0618, 0.6841, 0.765], ["C", "2a", 0.0818, 0.0536, 0.4016], ["C", "2a", 0.0932, 0.6378, 0.8744], ["C", "2a", 0.1817, 0.3836, 0.3568], ["C", "2a", 0.1843, 0.2817, 0.8244], ["C", "2a", 0.2846, 0.4565, 0.8921], ["C", "2a", 0.3963, 0.5464, 0.3701], ["H", "2a", 0.0222, 0.9271, 0.6172], ["H", "2a", 0.0968, 0.5766, 0.167], ["H", "2a", 0.114, 0.1008, 0.101], ["H", "2a", 0.046, 0.8493, 0.9684], ["H", "2a", 0.1189, 0.5989, 0.5705], ["H", "2a", 0.1715, 0.9298, 0.4461], ["H", "2a", 0.2429, 0.9548, 0.2681], ["H", "2a", 0.267, 0.7312, 0.7409], ["H", "2a", 0.3421, 0.1627, 0.8284], ["H", "2a", 0.3198, 0.6794, 0.3308], ["H", "2a", 0.443, 0.5821, 0.4481], ["H", "2a", 0.4108, 1.0001, 0.6612], ["H", "2a", 0.4744, 0.3535, 0.0179], ["H", "2a", 0.497, 0.4962, 0.8737], ["O", "2a", 0.0718, 0.7148, 0.1458], ["O", "2a", 0.1392, 0.341, 0.2533], ["O", "2a", 0.1615, 0.3443, 0.7227], ["O", "2a", 0.1983, 0.8072, 0.9283], ["O", "2a", 0.2804, 0.2138, 0.4106], ["O", "2a", 0.2866, 0.4011, 0.9926]], "relaxed_in": "r²SCAN+rVV10", "starting_structure": "a measured one from the Crystallography Open Database"}, "values": {"band_gap_eV": 7.46, "gap_type": "indirect", "valence_top_at": "near k = (0.5, 0.33, −0.5)", "conduction_bottom_at": "zone-boundary point k = (0.5, 0, −0.5)", "least_direct_gap_eV": 7.49, "least_direct_gap_at": "zone-boundary point k = (0.5, 0, −0.5)", "band_gap_with_spin_orbit_eV": 7.46}, "ground_state": {"method": "r²SCAN+rVV10", "program": "dft", "energy_above_hull_meV_per_atom": 216, "band_gap_eV": 6.16, "magnetic_order": "none"}, "notes_on_the_results": {"notes": ["Spin–orbit coupling doesn't change the gap in r²SCAN on this structure, and so is taken not to change HSE06's.", "The remaining notes are on the crystal's structure and ground state.", "Its volume ends 6% smaller than in the measured structure from which it began. The calculation leaves out thermal and zero-point expansion."]}, "run_times": {"this_property": ["HSE06 single point with band energies (56 atoms, 18 k-points, bands at 9 k-points): 48 s on 16 vCPUs (AMD EPYC).", "r²SCAN single point, 2 runs (56 atoms): 8 s (24 k-points) and 19 s (96 k-points) on 16 vCPUs (AMD EPYC).", "r²SCAN single point with band energies, 2 runs (56 atoms, 24 k-points): 16 s (bands at 39 k-points) and 18 s (bands at 59 k-points) on 16 vCPUs (AMD EPYC).", "r²SCAN+SOC single point with band energies (56 atoms, 24 k-points, with a search for the band edges over many further k-points): 74 s on 16 vCPUs (AMD EPYC).", "Together these used 49 vCPU-minutes.", "Of these, the runs added for a study of the band edges with spin–orbit coupling (methods run: r²SCAN, r²SCAN+SOC) used 36 vCPU-minutes.", "A calculation may also rest on runs that weren't added for it."]}}